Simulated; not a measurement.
{"formula": "YMg8Zn4", "space_group": "I4/mmm", "property": "Bader charges", "method": {"name": "r²SCAN, with Bader's analysis of the density", "program": "our DFT code", "known_error": "In our tests on over 100 crystals, our DFT code's and VASP's mean charges of an element differed by 0.01 e in the median, and by about 0.3 e at most, in perchlorates, where our DFT code's match a calculation with all the electrons."}, "notes": ["A Bader charge is not an oxidation state: in a salt it's usually smaller, and in an alloy it also counts how the atoms share the space.", "Our own script averages the atoms' charges, and gives any maximum of the density on a bond between two like atoms of a non-metal or metalloid to those atoms.", "Electrons between the atoms, as in an electride, count as an atom's unless the density has a maximum there."], "values": {"mean_charges_e": {"Y": 1.31, "Mg": 1.21, "Zn": -2.54}, "mean_basin_volumes_Å3": {"Y": 21.1, "Mg": 9.6, "Zn": 37.7}, "electrons_outside_the_atoms_per_formula_unit": 0.78}, "structure": {"cell": {"a": 9.681, "c": 5.472}, "sites": [["Y", "2a", 0, 0, 0], ["Mg", "8i", 0.3463, 0, 0], ["Mg", "8j", 0.2863, 0.5, 0], ["Zn", "8f", 0.25, 0.25, 0.25]], "relaxed_in": "r²SCAN", "starting_structure": "a calculated one from the Alexandria database"}, "ground_state": {"method": "r²SCAN", "program": "our DFT code", "energy_above_hull_meV_per_atom": 7, "magnetic_order": "none"}, "notes_on_the_results": {"notes": ["The density has maxima away from the nuclei, whose 0.78 electrons per formula unit belong to no atom.", "The basins leave out 3% of the cell, where the density is under 0.001 electrons per bohr³ or belongs to no atom."]}, "run_times": {"this_property": ["Our DFT code, r²SCAN single point with Bader charges (13 atoms, 360 k-points): 34 s on 4 vCPUs (AMD EPYC)."]}}